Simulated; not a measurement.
{"formula": "Er(SeO3)Cl", "space_group": "Pnma", "property": "orbital make-up of the electronic states", "method": {"name": "r²SCAN, with Löwdin's projections of the states", "program": "our DFT code", "known_error": "In our tests on 61 crystals, our DFT code and VASP agreed within 0.05 eV on a centre and 1 point on a share nine times in ten, but another choice of orbitals often changes a share by 10 to 60% of itself, and typically moves a centre by 0.1 eV, or by 0.3 for an early metal's d and 0.7 for a metal's p."}, "notes": ["Our DFT code projects the states on free atoms' orbitals, made orthogonal by Löwdin's method, and our own script averages over energy, so counts and shares are approximate.", "A shell's centre is the mean energy of the middle 80% of its filled states, over all its element's atoms, and its marks are the means around their 10% and 90% points. Its count includes its share of the bonds, so a formally empty shell has one too.", "What a shell has below the lowest energy that is counted, as in the 2s bands of N, O and F, is left out, so its count can be short.", "Energies are from the valence-band top, and states are counted down to −12 eV. A shell may have gaps between its marks, so its centre is a mean and needn't be a level. Weight in a distant band can pull a mark far out, and the centre too.", "The shares of the highest filled and the lowest empty state are means over any states that are degenerate with them. Those within 0.3 eV can differ, since a flatter band nearby can outweigh that state.", "The rest of the states lies in shells that aren't named, such as most elements' outer s, or in no orbital, as between the atoms. Most metals' empty p shells aren't projected on, so their neighbours' counts and shares take in part of that weight.", "The d shell of Er is wide enough to take in part of the neighbours' states, so its weight in the filled states can be too high.", "These states are calculated without spin–orbit coupling, which would split Se 4p.", "The remaining notes are on the crystal's structure and ground state.", "Er is calculated as trivalent, with its 4f electrons held in the core, so their moment and levels are left out. Its PAW file is pslibrary's, regenerated with an added f projector that was set by agreement with VASP.", "The gap in r²SCAN is usually too narrow, but the 4f levels that are left out, above all Pr's and Tb's, can really lie inside a wide gap, and make the real one narrower still."], "values": {"filled_shells": {"Er 5d": {"electrons_per_atom": 1.2, "centre_eV": -2.71, "lower_mark_eV": -5.9, "upper_mark_eV": -1.0}, "Se 4p": {"electrons_per_atom": 2.1, "centre_eV": -4.57, "lower_mark_eV": -5.8, "upper_mark_eV": -0.9}, "Cl 3p": {"electrons_per_atom": 5.5, "centre_eV": -1.15, "lower_mark_eV": -2.4, "upper_mark_eV": -0.4}, "O 2p": {"electrons_per_atom": 4.9, "centre_eV": -2.43, "lower_mark_eV": -5.7, "upper_mark_eV": -0.5}}, "shares_within_0.3_eV_of_the_valence_band_top_percent": {"O 2p": 53, "Cl 3p": 26, "Se 4p": 9, "Er 5d": 2, "the rest": 10}, "shares_within_0.3_eV_of_the_conduction_band_bottom_percent": {"Se 4p": 54, "O 2p": 19, "Er 5d": 11, "Cl 3p": 1, "the rest": 15}, "shares_of_the_highest_filled_state_percent": {"O 2p": 59, "Cl 3p": 19, "Se 4p": 10, "Er 5d": 2, "the rest": 9}, "shares_of_the_lowest_empty_state_percent": {"Se 4p": 56, "O 2p": 18, "Er 5d": 9, "the rest": 16}}, "structure": {"cell": {"a": 7.248, "b": 6.869, "c": 8.715}, "sites": [["Er", "4c", 0.1014, 0.25, 0.0386], ["Se", "4c", 0.2107, 0.25, 0.6331], ["Cl", "4c", 0.4332, 0.25, 0.1856], ["O", "4c", 0.2501, 0.25, 0.8222], ["O", "8d", 0.1397, 0.572, 0.0693]], "relaxed_in": "r²SCAN", "starting_structure": "a measured one from the Crystallography Open Database"}, "ground_state": {"method": "r²SCAN", "program": "our DFT code", "energy_above_hull_meV_per_atom": 0, "magnetic_order_without_4f_moments": "none"}, "run_times": {"this_property": ["Our DFT code, r²SCAN single point with density of states (24 atoms, 48 k-points, 448-point k-mesh for the density of states): 48 s on 16 vCPUs (AMD EPYC)."]}}